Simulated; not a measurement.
{"formula": "CaIrO3", "space_group": "Cmcm", "property": "magnetic ground state among collinear orders", "method": {"name": "r²SCAN", "program": "The DFT code, and the DFT code for spin–orbit coupling, in r²SCAN's locally collinear form", "known_error": "On oxides and halides that come out as metals without a U in our tests, it told rightly whether a magnet has a net moment or is an antiferromagnet in 25 of 44, and gave moments to 32 of 38 that have no magnetic order."}, "notes": ["The moments are spins alone, and a site's is that within a sphere whose radius is about 0.4 of its atom's shortest bond. That holds only a third to three quarters of a 4d or 5d ion's spin.", "A label such as O1 counts that element's sites, in the structure's order.", "The values with spin–orbit coupling rest on a further run, with no atom moved and the spins started along c. All the others leave it out.", "Without a U, r²SCAN can turn an insulating oxide or halide with moments into a metal.", "The magnetic orders were compared without spin–orbit coupling, which is strong on Ir, and can change which is lowest.", "r²SCAN can give a metal moments that are too large, or that the real one lacks, and can choose the wrong order."], "caution": "Some of these results are doubtful; see the notes after them.", "values": {"magnetic_order": "antiferromagnetic", "kind_of_order_is_decided_in_this_method": false, "net_moment_μB_per_formula_unit": 0.0, "site_moments_μB": {"Ir": [0.41, -0.41], "O1": [0.15, -0.15, 0.0], "O2": [0.09, -0.09]}, "with_spin_orbit": {"sizes_of_spin_moments_μB": {"Ir": 0.37, "O": {"from": 0.05, "to": 0.11}}}, "without_it_on_the_same_k_points": {"sizes_of_spin_moments_μB": {"Ir": 0.42, "O": {"from": 0.0, "to": 0.15}}}, "list_of_orders": [{"order": "the ground state's order (spins opposed in none of the Ir–Ir pairs at 3.17 Å, half at 3.65 Å and none at 5.14 Å)", "energy_meV_per_magnetic_atom": -2.8}, {"order": "spins opposed in none of the Ir–Ir pairs at 3.17 Å, half at 3.65 Å and all at 5.14 Å", "energy_meV_per_magnetic_atom": -2.4}, {"order": "parallel spins", "energy_meV_per_magnetic_atom": 0}, {"order": "spins opposed in none of the Ir–Ir pairs at 3.17 Å, none at 3.65 Å and all at 5.14 Å", "energy_meV_per_magnetic_atom": 0.8}, {"order": "spins opposed in all of the Ir–Ir pairs at 3.17 Å, all at 3.65 Å and half at 5.14 Å", "energy_meV_per_magnetic_atom": 35}]}, "measured": ["The measured magnetic order is antiferromagnetic, in a stripe pattern, with slight canting, at 10 K, by resonant x-ray diffraction, on a single crystal (Ohgushi et al., arXiv:1108.4523, 2011).", "A real order can be non-collinear, or repeat over a longer distance than any of the few arrangements that are calculated.", "Measured: saturation moment per atom 0.008 μB (polycrystal, 5 K, SQUID magnetometry)."], "structure": {"cell": {"a": 3.17, "b": 9.777, "c": 7.288}, "sites": [["Ca", "4c", 0, 0.2483, 0.25], ["Ir", "4a", 0, 0, 0], ["O", "4c", 0, 0.9217, 0.25], ["O", "8f", 0, 0.3745, 0.5506]], "relaxed_in": "r²SCAN", "starting_structure": "a measured one from the Crystallography Open Database"}, "ground_state": {"method": "r²SCAN", "program": "The DFT code, and the DFT code for spin–orbit coupling, in r²SCAN's locally collinear form", "energy_above_hull_meV_per_atom": 0}, "notes_on_the_results": {"notes": ["By their coarse meshes of k-points, the list's energies can be several meV off.", "Learned potentials relaxed some other structures of this formula and put them higher, and DFT didn't calculate them, so one may still be lower.", "The magnetic order is undecided, since the lowest states are too close to rank with confidence. One of them has a net moment of 1.0 μB per formula unit, and the values are for another. Spins are parallel out to 3.17 Å, and opposed in half of the Ir–Ir pairs at 3.64 Å and in half at 4.83 Å. The spins form (001) layers 3.6 Å apart, two up and two down.", "This is the lowest state found from 11 collinear starts. The list's distances and energies, per Ir, are from rougher runs with fewer k-points, on the structure relaxed from parallel spins. With the two compared states relaxed and with the full k-points, this state lies 2.3 meV per Ir below parallel spins. The list leaves out further states, from +22 up.", "With the coupling, single spins ended up to 24° from their starting order and axis, so its changes include that.", "With spin–orbit coupling, Ir's spin density can point many ways within each atom, and r²SCAN has no unique form for that. The run with it takes the locally collinear form, which follows the spin's direction at each point. The gap and Ir's spin can depend strongly on that choice, and on the code. The projected form, which is the DFT code's default and takes only the spin along one axis, tends to give narrower gaps, and the multicollinear form wider ones. None is known to be the most accurate.", "The integral of the spin density's size, whatever its direction, is 0.86 μB per formula unit with the coupling and 0.90 without it."]}}